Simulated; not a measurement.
{"formula": "Ag2Al2Se3S", "space_group": "C2", "property": "Seebeck coefficient against doping and temperature", "of": {"carriers": "holes"}, "method": {"name": "Boltzmann equation at a constant relaxation time, on r²SCAN's bands with spin–orbit coupling", "program": "The DFT code and BoltzTraP2 26.3.1"}, "notes": ["BoltzTraP2 interpolated the bands from 481 k-points that symmetry leaves distinct, and misses further points near the edges by about 1 meV.", "Each mass is that of one parabolic band with as many holes and the same conductivity or Seebeck coefficient.", "The values without an axis are for grains of all orientations side by side. In so low a symmetry the axes are the conductivity's principal ones, which are found anew at each doping and temperature.", "While one sign of carrier conducts, the coefficient depends on how the relaxation time changes with energy, and not on its length. The second set of values has scattering in proportion to the density of states, which in doped crystals missed measurements by more, nearly always falling short, and sometimes had the wrong sign.", "Doping only moves the Fermi level in the static crystal's bands, which is crude at 10²¹ per cm³. Phonon drag and polarons are left out, and whether the crystal can be so doped or so heated isn't calculated.", "The remaining notes are on the crystal's structure and ground state.", "r²SCAN puts Cu's and Ag's filled d levels too high, so such a compound's gap is typically 0.6 to 1.1 eV too narrow, and can close."], "caution": "Some of these results are doubtful; see the notes after them.", "values": {"net_doping_per_cm3": [1e+18, 1e+19, 1e+20, 1e+21], "seebeck_coefficient_microvolt_per_K": {"300 K": [635, 439, 262, 122], "600 K": [754, 556, 360, 172], "900 K": [794, 596, 397, 201]}, "seebeck_coefficient_with_scattering_by_density_of_states_microvolt_per_K": {"300 K": [482, 287, 115, 36], "600 K": [640, 443, 251, 101], "900 K": [722, 524, 329, 154]}, "seebeck_coefficient_by_axis_microvolt_per_K": {"best conducting": {"300 K": [601, 406, 232, 113], "600 K": [741, 543, 348, 170], "900 K": [792, 594, 396, 203]}, "second": {"300 K": [660, 463, 280, 125], "600 K": [761, 563, 366, 174], "900 K": [796, 597, 399, 201]}, "third": {"300 K": [680, 483, 297, 131], "600 K": [766, 568, 370, 174], "900 K": [794, 596, 397, 198]}}, "conductivity_over_relaxation_time_1e18_per_ohm_m_s": {"300 K": [0.021, 0.21, 2.0, 15], "600 K": [0.013, 0.13, 1.3, 11], "900 K": [0.01, 0.1, 1.0, 9.1]}, "conductivity_over_relaxation_time_by_axis_1e18_per_ohm_m_s": {"best conducting": {"300 K": [0.031, 0.31, 2.7, 17], "600 K": [0.016, 0.16, 1.6, 13], "900 K": [0.012, 0.12, 1.2, 10]}, "second": {"300 K": [0.02, 0.2, 1.9, 16], "600 K": [0.014, 0.14, 1.4, 13], "900 K": [0.011, 0.11, 1.1, 9.9]}, "third": {"300 K": [0.013, 0.13, 1.2, 11], "600 K": [0.01, 0.1, 0.98, 8.6], "900 K": [0.0077, 0.077, 0.76, 6.9]}}, "fermi_level_below_the_valence_band_top_eV": {"300 K": [-0.11, -0.05, 0.01, 0.1], "600 K": [-0.31, -0.2, -0.07, 0.06], "900 K": [-0.54, -0.36, -0.18, 0.01]}, "conductivity_mass_in_electron_masses": {"300 K": [1.3, 1.3, 1.4, 1.9], "600 K": [2.1, 2.1, 2.1, 2.5], "900 K": [2.8, 2.8, 2.8, 3.1]}, "seebeck_mass_in_electron_masses": {"300 K": [3.0, 3.0, 3.5, 4.6], "600 K": [3.8, 3.8, 3.8, 3.8], "900 K": [3.4, 3.4, 3.4, 3.2]}, "highest_power_factor_over_relaxation_time_1e10_W_per_m_K2_s": {"300 K": 22, "600 K": 34, "900 K": 37}, "doping_at_that_power_factor_per_cm3": {"300 K": 8e+20, "600 K": 9e+20, "900 K": 1e+21}, "seebeck_coefficient_at_that_power_factor_microvolt_per_K": {"300 K": 137, "600 K": 182, "900 K": 201}, "gap_of_these_bands_eV": 1.94}, "structure": {"cell": {"a": 12.223, "b": 5.982, "c": 5.883, "beta": 118.28}, "sites": [["Ag", "4c", 0.1158, 0, 0.8415], ["Al", "4c", 0.1233, 0.489, 0.3775], ["Se", "2a", 0, 0.7069, 0], ["Se", "4c", 0.2539, 0.7348, 0.7204], ["S", "2b", 0, 0.296, 0.5]], "relaxed_in": "r²SCAN", "starting_structure": "a calculated one from the Open Quantum Materials Database"}, "ground_state": {"method": "r²SCAN", "program": "dft", "energy_above_hull_meV_per_atom": 3, "magnetic_order": "none"}, "notes_on_the_results": {"notes": ["The bands have a gap of 1.94 eV, against a gap of 1.96 eV without spin–orbit coupling.", "Within 0.3 eV of their top, the valence bands have maxima at Γ (one valley), at a point near k = (0, 0.61, 0) (2 valleys, with one spin, 0.03 eV lower), at a point near k = (0, 0.61, 0) (2 valleys, with one spin, 0.05 eV lower), at a point near k = (0.53, 0, −0.54) (2 valleys, with one spin, 0.09 eV lower) and further off at other points. Here k is in the reciprocal axes of the conventional cell. Valleys with a barrier of under 15 meV between them count as one. Where the coupling parts the spins, a valley that is named for a point may lie beside it.", "The highest power factor is sought among the dopings of 10¹⁷ to 10²¹ per cm³ that give the coefficient the carriers' own sign, and leave the Fermi level within 0.5 eV of the gap. At 900 K it is still rising at one of those limits."], "on_the_method": {"known_error": "In our only tests with gaps over 1 eV in r²SCAN, on three oxides and TiCoSb, whose gaps reach 2.2 eV, it fell short of all 14 measured coefficients, typically by a third."}}, "run_times": {"this_property": ["r²SCAN+SOC single point with band energies, 4 runs (8 atoms, 60 k-points): from 13 s (bands at 5 k-points) to 64 s (bands at 199 k-points) on 16 vCPUs (AMD EPYC), summing to 2.6 min.", "BoltzTraP2, band interpolation and Boltzmann transport (8 atoms, 14 bands, 481 irreducible k-points): 26 s on 4 vCPUs (AMD EPYC).", "BoltzTraP2, band interpolation and search for valleys (8 atoms, 14 bands, 481 irreducible k-points): 20 s on 4 vCPUs (AMD EPYC).", "Together these used 44 vCPU-minutes."]}}